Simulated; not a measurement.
{"formula": "Sr5SiSb2", "space_group": "Pnma", "property": "relaxed structure and formation energy", "method": {"name": "r²SCAN+rVV10", "program": "dft"}, "notes": ["A learned potential took the relaxation's first steps, and DFT finished it. No distortion of lower symmetry was looked for, except any that an order of spins or orbitals brings, so the crystal may be unstable against one.", "The values with spin–orbit coupling rest on a further run, with no atom moved. All the others leave it out.", "The hull is built from a list of measured and predicted phases of these elements, in the same method. Most of those were relaxed by a learned potential and then loosely by DFT, which in a few left the potential's cell as it was.", "A label such as Sr1 counts that element's sites, in the structure's order.", "Our list of phases has no other structure of this formula, so none was compared.", "Without spin–orbit coupling, a narrow gap in r²SCAN+rVV10 of a compound of Sb, Te, Hg or Tl can be too wide as well as too narrow."], "values": {"formation_energy_eV_per_atom": -0.994, "energy_above_hull_meV_per_atom": 3, "cohesive_energy_eV_per_atom": 3.51, "band_gap_eV": 0.75, "gap_is_direct": true, "least_direct_gap_eV": 0.75, "density_g_per_cm3": 4.15, "volume_Å3_per_atom": 35.46, "magnetic_order": "none", "formation_energy_with_spin_orbit_eV_per_atom": -0.994, "band_gap_with_spin_orbit_eV": 0.72, "least_direct_gap_with_spin_orbit_eV": 0.72, "dimensions_of_bonding": 3, "is_polar": false, "nearest_neighbours_Å": {"Sr–Si": 3.07, "Sr–Sb": 3.41}, "neighbours": {"Sr1": "1 Si at 3.34 Å, 4 Sb (2 at 3.41 and 2 at 3.44 Å) and 7 Sr at 3.70 to 4.26 Å", "Sr2": "1 Si at 3.10 Å, 4 Sb (2 at 3.50 and 2 at 3.57 Å) and 8 Sr at 4.03 to 4.37 Å", "Sr3": "1 Si at 3.19 Å, 4 Sb at 3.47 Å and 7 Sr at 3.70 to 4.23 Å", "Sr4": "2 Si at 3.07 and 3.16 Å, 3 Sb (1 at 3.42, 1 at 3.51 and 1 at 4.19 Å) and 7 Sr at 3.69 to 4.15 Å", "Si": "7 Sr at 3.07 to 3.34 Å", "Sb": "9 Sr (8 at 3.41 to 3.57 and 1 at 4.19 Å)"}, "lowest_mixture_of_other_formulas": [{"formula": "Sr5Sb3", "space_group": "P6_3/mcm", "share_of_atoms": 0.5, "formation_energy_eV_per_atom": -1.224, "structure_is_from": "the Materials Project"}, {"formula": "Sr5Si2Sb", "space_group": "I4/mcm", "share_of_atoms": 0.5, "formation_energy_eV_per_atom": -0.771, "structure_is_from": "Alexandria"}], "energy_above_that_mixture_meV_per_atom": 3}, "structure": {"cell": {"a": 13.569, "b": 9.879, "c": 8.465}, "sites": [["Sr", "4c", 0.0002, 0.25, 0.0518], ["Sr", "4c", 0.194, 0.25, 0.6567], ["Sr", "4c", 0.2849, 0.25, 0.1792], ["Sr", "8d", 0.0835, 0.525, 0.3306], ["Si", "4c", 0.0066, 0.25, 0.4463], ["Sb", "8d", 0.1695, 0.0047, 0.9523]], "relaxed_in": "r²SCAN+rVV10", "before_relaxation": {"source": "a guess, made by putting other elements into another crystal's structure, and relaxing or resizing it with learned potentials", "space_group": "Pnma", "cell": {"a": 13.711, "b": 9.891, "c": 8.504}, "sites": [["Sr", "4c", 0.0005, 0.25, 0.0502], ["Sr", "4c", 0.1933, 0.25, 0.6597], ["Sr", "4c", 0.2864, 0.25, 0.1805], ["Sr", "8d", 0.0879, 0.5231, 0.3341], ["Si", "4c", 0.0053, 0.25, 0.4486], ["Sb", "8d", 0.17, 0.0043, 0.9566]]}}, "notes_on_the_results": {"notes": ["The formation energy is relative to fcc Sr (ferromagnetic in r²SCAN+rVV10, unlike the real metal; the moments lower that metal by about 8 meV per Sr atom), diamond Si and rhombohedral Sb.", "The relaxed crystal is itself among the listed phases, one built by analogy with a form of Sr₅GeSb₂.", "No moments survive from a start with parallel spins.", "The band gap is direct, at Γ."], "on_the_method": {"known_error": "On compounds with a large volume per atom in our tests, it missed measured formation enthalpies by 0.06 eV per atom and volumes by 1.7% on average. Its competing phases and elements may have used any of our builds. Put on one zero, their energies agreed within 0.13 meV per atom in nine of ten, but about one magnetic run in fifty ended in another state."}}, "run_times": {"relaxation_and_ground_state": ["The learned potential PET-MAD, first guess at the structure, which DFT may not use (32 atoms): 11 s on 4 vCPUs (AMD EPYC).", "r²SCAN+rVV10 single point, 2 runs (32 atoms): 15 s (18 k-points) and 29 s (12 k-points, spin-polarised) on 16 vCPUs (AMD EPYC).", "r²SCAN+rVV10 relaxation, 2 runs (32 atoms): 18 s (36 k-points, 2 steps) and 37 s (24 k-points, 6 steps) on 16 vCPUs (AMD EPYC).", "r²SCAN+rVV10 single point with band energies, 2 runs (32 atoms, 24 k-points): 22 s (bands at 4 k-points) and 47 s (bands at 42 k-points) on 16 vCPUs (AMD EPYC).", "r²SCAN+rVV10+SOC single point with band energies (32 atoms, 18 k-points, bands at 10 k-points): 55 s on 16 vCPUs (AMD EPYC).", "Together these used 60 vCPU-minutes."]}}